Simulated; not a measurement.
{"formula": "LiOH", "space_group": "P4/nmm", "property": "electric field gradients and quadrupole couplings", "method": {"name": "r²SCAN+rVV10", "program": "dft", "known_error": "In our tests on 74 crystals, 83 quadrupole couplings of various elements lay typically 10% from the measured ones, and within 25% four times in five, though small ones can be far off."}, "notes": ["The gradients are for atoms at rest. Vzz is the tensor's principal value of largest size. A coupling is the size of eQVzz/h, for the isotope's tabulated quadrupole moment Q (Stone, IAEA, INDC(NDS)-0833, 2021).", "Our tests had no ²H. Where water or a CH₃, NH₃ or NH₄ group turns, a measured coupling is an average, and can be far smaller.", "The remaining notes are on the crystal's structure and ground state.", "A real form can lie above another if it is made at high pressure or temperature. DFT can also misrank two forms, as r²SCAN puts rutile above anatase, and hcp Co above bcc.", "The gap in r²SCAN+rVV10 is typically 20 to 30% too narrow, by our tests."], "values": {"sites": {"Li": {"Vzz_1e21_V_per_m2": 0.086, "asymmetry": 0.0, "Vzz_axis": "along c", "isotope": "7Li", "quadrupole_coupling_size_MHz": 0.083, "highest_NQR_line_MHz": 0.042}, "O": {"Vzz_1e21_V_per_m2": 13.7, "asymmetry": 0.0, "isotope": "17O", "quadrupole_coupling_size_MHz": 8.47, "highest_NQR_line_MHz": 2.54}, "H": {"Vzz_1e21_V_per_m2": 4.68, "asymmetry": 0.0, "isotope": "2H", "quadrupole_coupling_size_MHz": 0.324, "highest_NQR_line_MHz": 0.243}}}, "structure": {"origin_choice": 2, "cell": {"a": 3.497, "c": 4.17}, "sites": [["Li", "2a", 0.75, 0.25, 0], ["O", "2c", 0.25, 0.25, 0.2028], ["H", "2c", 0.25, 0.25, 0.4332]], "relaxed_in": "r²SCAN+rVV10", "starting_structure": "a measured one from the Crystallography Open Database"}, "ground_state": {"method": "r²SCAN+rVV10", "program": "dft", "energy_above_hull_meV_per_atom": 7, "magnetic_order": "none"}, "notes_on_the_results": {"notes": ["The remaining notes are on the crystal's structure and ground state.", "Its volume ends 6% smaller than in the measured structure from which it began. The calculation leaves out thermal and zero-point expansion.", "The crystal lies 7 meV per atom above another structure of this formula, one from our own calculations in space group P4_2/mbc."]}, "run_times": {"this_property": ["r²SCAN+rVV10 single point with electric field gradients (6 atoms, 720 k-points): 4 s on 4 vCPUs (AMD EPYC)."]}}